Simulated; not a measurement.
{"formula": "NaInPu2Cl8", "space_group": "P2/m", "property": "band gap", "method": {"name": "HSE06, without phonons or spin–orbit coupling", "program": "dft", "known_error": "We have no test on such magnets, and in our tests on four magnetic dioxides of actinides HSE06 missed the measured gap by 0.3 eV on average."}, "notes": ["HSE06's band edges were sought on its k-mesh, at points where the ground state's bands lie at or near their edges, and where its own levels pointed to a narrower gap. So a place that symmetry doesn't fix is usually taken from those bands, and is only rough.", "Spin–orbit coupling, which is left out, splits a partly filled f shell, and may change this gap markedly.", "Coordinates of k are in the reciprocal axes of the conventional cell.", "The remaining notes are on the crystal's structure and ground state.", "A partly filled 5f shell has several states in r²SCAN, and a calculation can end in one that is up to 0.1 eV per atom above the lowest, with another gap and another ranking of the magnetic orders.", "r²SCAN puts the filled 5f levels of plutonium too high and the empty ones too low, so the real gap may be much wider than r²SCAN's, as it was by 1.5 to 2 eV in our tests of three dioxides.", "r²SCAN+rVV10 can choose the wrong magnetic order, or give one to a crystal that really has none."], "caution": "The crystal's structure or ground state is in some doubt; see the notes after the results.", "values": {"band_gap_eV": 2.61, "gap_type": "indirect, but nearly direct", "valence_top_at": "near k = (0.26, 0.5, −0.17)", "conduction_bottom_at": "zone-boundary point k = (0.5, 0, −0.5)", "least_direct_gap_eV": 2.64, "least_direct_gap_at": "zone-boundary point k = (0.5, 0.5, 0)", "band_gap_with_spin_orbit_eV": null}, "structure": {"cell": {"a": 6.649, "b": 8.628, "c": 6.302, "beta": 93.96}, "sites": [["Na", "1a", 0, 0, 0], ["In", "1b", 0, 0.5, 0], ["Pu", "2l", 0.5, 0.2446, 0.5], ["Cl", "2m", 0.2714, 0, 0.6377], ["Cl", "2n", 0.274, 0.5, 0.6114], ["Cl", "4o", 0.2658, 0.2276, 0.1405]], "relaxed_in": "r²SCAN+rVV10", "starting_structure": "a calculated one from the Alexandria database"}, "ground_state": {"method": "r²SCAN+rVV10", "program": "dft", "energy_above_hull_meV_per_atom": 90, "band_gap_eV": 1.07, "band_gap_with_spin_orbit_eV": 0.91, "magnetic_order": "antiferromagnetic"}, "notes_on_the_results": {"notes": ["HSE06 with spin–orbit coupling isn't set up here for magnets. The change that the coupling makes in r²SCAN+rVV10 would leave a gap of 2.45 eV, but what it does to this partly filled shell there needn't hold in HSE06.", "The remaining notes are on the crystal's structure and ground state.", "The ground state's moments on plutonium are the spins alone, without the orbital moments that spin–orbit coupling brings. The real moments on plutonium, and their order, may be quite different, or they may vanish."]}, "run_times": {"this_property": ["HSE06 single point with band energies, 2 runs (12 atoms, 24 k-points, bands at 5 k-points, spin-polarised): 3.8 to 8.5 min each on 16 vCPUs.", "PBEsol+U single point, 2 runs (12 atoms, 8 k-points, spin-polarised): 15 to 20 s each on 4 vCPUs (Intel Xeon).", "PBEsol+U search for the lowest filling of the orbitals (12 atoms, 8 k-points, spin-polarised, light settings): 46 s on 4 vCPUs (Intel Xeon).", "Together these used 3.4 vCPU-hours."]}}